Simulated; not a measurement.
{"formula": "ScNbO4", "space_group": "P2/c", "property": "a calculation that gave no result", "of": {"calculation": "the study of a defect", "settings": {"put": "Eu", "on": "Sc", "light": true}}, "method": {"name": "the study of a defect, for the crystal as relaxed in r²SCAN", "program": "VASP 6.6.1"}, "notes": ["The remaining notes are on the crystal's structure and ground state.", "In a wide-gap oxide of Ti, V, Nb, Ta, Mo or W, the gap in r²SCAN is typically 0 to 15% below the measured edge of absorption, by our tests."], "structure": {"cell": {"a": 4.821, "b": 5.689, "c": 5.093, "beta": 91.08}, "sites": [["Sc", "2e", 0, 0.1824, 0.25], ["Nb", "2f", 0.5, 0.6838, 0.25], ["O", "4g", 0.236, 0.1144, 0.5928], ["O", "4g", 0.2815, 0.3937, 0.0621]], "relaxed_in": "r²SCAN", "starting_structure": "a calculated one from the Materials Project"}, "ground_state": {"method": "r²SCAN", "program": "our DFT code", "energy_above_hull_meV_per_atom": 0, "magnetic_order": "none"}, "notes_on_the_results": {"notes": ["It was stopped before it finished."]}, "run_times": {"this_calculation": ["Our DFT code, r²SCAN single point (12 atoms, 72 k-points): 7 s on 4 vCPUs (AMD EPYC).", "Our DFT code, r²SCAN DFPT Γ-point phonons, permittivity and Born charges with their ground state (12 atoms, 72 k-points, further k-points of its own for the field's response): 17 s on 16 vCPUs (AMD EPYC).", "Our DFT code, HSE06 single point with band energies (12 atoms, 40 k-points, bands at 12 k-points): 70 s on 16 vCPUs (AMD EPYC).", "Our DFT code, r²SCAN single point with band energies (12 atoms, 144 k-points, bands at 4 k-points): 11 s on 4 vCPUs (AMD EPYC).", "pydefect, finite-size charge corrections, 33 runs: 2 to 3 s each on 4 vCPUs, summing to 72 s."]}}